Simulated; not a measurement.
{"formula": "CaLa2S4", "space_group": "Pnma", "property": "relaxed structure and formation energy", "method": {"name": "r²SCAN+rVV10", "program": "dft"}, "notes": ["A learned potential took the relaxation's first steps, and DFT finished it. No distortion of lower symmetry was looked for, except any that an order of spins or orbitals brings, so the crystal may be unstable against one.", "The hull is built from a list of measured and predicted phases of these elements, in the same method. Most of those were relaxed by a learned potential and then loosely by DFT, which in a few left the potential's cell as it was.", "A label such as La1 counts that element's sites, in the structure's order.", "The formation energy is relative to fcc Ca, double hcp La and orthorhombic S₈.", "The gap in r²SCAN+rVV10 is typically 20 to 30% too narrow, by our tests."], "structure": {"cell": {"a": 13.599, "b": 4.075, "c": 13.496}, "sites": [["Ca", "4c", 0.1274, 0.25, 0.075], ["La", "4c", 0.3602, 0.25, 0.2917], ["La", "4c", 0.3878, 0.25, 0.9122], ["S", "4c", 0.02, 0.25, 0.8834], ["S", "4c", 0.2512, 0.25, 0.4744], ["S", "4c", 0.2774, 0.25, 0.7309], ["S", "4c", 0.4697, 0.25, 0.1122]], "relaxed_in": "r²SCAN+rVV10", "before_relaxation": {"source": "a guess, made by putting other elements into another crystal's structure, and relaxing or resizing it with learned potentials", "space_group": "Pnma", "cell": {"a": 13.615, "b": 4.093, "c": 13.618}, "sites": [["Ca", "4c", 0.1253, 0.25, 0.0753], ["La", "4c", 0.3598, 0.25, 0.2909], ["La", "4c", 0.3851, 0.25, 0.9155], ["S", "4c", 0.021, 0.25, 0.8826], ["S", "4c", 0.2537, 0.25, 0.4753], ["S", "4c", 0.2779, 0.25, 0.7327], ["S", "4c", 0.4729, 0.25, 0.1134]]}}, "values": {"formation_energy_eV_per_atom": -2.42, "energy_above_hull_meV_per_atom": 103, "cohesive_energy_eV_per_atom": 5.7, "band_gap_eV": 2.12, "gap_is_direct": true, "least_direct_gap_eV": 2.12, "density_g_per_cm3": 3.96, "volume_Å3_per_atom": 26.71, "magnetic_order": "none", "dimensions_of_bonding": 3, "is_polar": false, "nearest_neighbours_Å": {"La–S": 2.83, "Ca–S": 2.91}, "neighbours": {"Ca": "7 S at 2.91 to 3.20 Å", "La1 and La2": "6 S at 2.83 to 2.92 Å [LaS₆ octahedron, angles 81 to 105°]", "S1": "2 La at 2.89 Å and 3 Ca (2 at 2.91 and 1 at 2.97 Å)", "S2 and S3": "3 La at 2.87 to 2.90 Å and 2 Ca at 2.95 to 3.20 Å", "S4": "4 La (2 at 2.83, 1 at 2.84 and 1 at 2.92 Å)"}, "lowest_mixture_of_other_formulas": [{"formula": "La2S3", "space_group": "Pnma", "share_of_atoms": 0.714, "formation_energy_eV_per_atom": -2.538, "structure_is_from": "the Materials Project"}, {"formula": "CaS", "space_group": "Fm-3m", "share_of_atoms": 0.286, "formation_energy_eV_per_atom": -2.485, "structure_is_from": "the Materials Project"}], "energy_above_that_mixture_meV_per_atom": 103}, "measured": ["Measured on CaLa2S4 (Th3P4 type, I-43d): band gap 2.7 eV (powder).", "Measured on CaLa2S4 (I-43d): density 4.524 g/cm³.", "Measured on CaLa2S4 (Th3P4 type, I-43d): density 4.48 g/cm³ (direct density measurement).", "Measured on CaLa2S4 (Th3P4 type, I-43d): density 4.52 g/cm³ (X-ray)."], "notes_on_the_results": {"notes": ["Through its 7 S, Ca shares faces with 2 Ca, edges with 2 Ca and 5 La, and corners with 8 La. Through its 6 S, La1 shares edges with 4 Ca and 4 La, and corners with 4 Ca and 3 La (La–S–La 117 to 126°). Through its 6 S, La2 shares edges with 1 Ca and 6 La, and corners with 4 Ca and 3 La (La–S–La 117 to 126°).", "Another structure of this formula, one from the Materials Project in space group I-42d, lies 97 meV per atom below the crystal. That structure has a formation energy of −2.518 eV per atom and 23.2 Å³ per atom, and is listed with 14 atoms in its primitive cell. On its own mesh of k-points, that structure's gap is 2.5 eV in r²SCAN+rVV10.", "The relaxed crystal is itself among the listed phases, one built by analogy with a form of CaY₂S₄.", "No moments survive from a start with parallel spins.", "The band gap is direct, at Γ. The valence bands are as high at a point near k = (0, 0.08, 0), to within 0.01 eV. Here k is in the reciprocal axes of the conventional cell."], "on_the_method": {"known_error": "On compounds with a large volume per atom in our tests, it missed measured formation enthalpies by 0.06 eV per atom and volumes by 1.7% on average. Its competing phases and elements may have used any of our builds. Put on one zero, their energies agreed within 0.13 meV per atom in nine of ten, but about one magnetic run in fifty ended in another state."}}, "run_times": {"relaxation_and_ground_state": ["The learned potential PET-MAD, first guess at the structure, which DFT may not use (28 atoms): 14 s on 4 vCPUs (AMD EPYC).", "r²SCAN+rVV10 single point, 2 runs (28 atoms): 21 s (12 k-points, spin-polarised) and 21 s (48 k-points) on 16 vCPUs (Intel Xeon).", "r²SCAN+rVV10 relaxation (28 atoms, 12 k-points, 5 steps): 24 s on 16 vCPUs (Intel Xeon).", "r²SCAN+rVV10 single point with band energies, 2 runs (28 atoms, 12 k-points): 9 s (bands at 19 k-points) and 68 s (bands at 72 k-points) on 16 vCPUs.", "Together these used 39 vCPU-minutes."]}}